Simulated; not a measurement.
{"material": "amorphous Sc₀.₉Hf₀.₁O₀.₉₄N₀.₄ on GaN", "family": "amorphous insulators on GaN and silicon carbide", "design": {"channel": "GaN", "host": "Sc", "guest": "Hf", "share": 0.1, "nitrogen": 0.3}, "what": "one cell of amorphous Sc₀.₉Hf₀.₁O₀.₉₄N₀.₄", "formula": "Hf5Sc41N19O43", "method": "Quenched from the melt with the learned potential PET-MAD, which also gave the vibrations, and relaxed with its cell in r²SCAN (our DFT code). The gap with vibrations is from one snapshot, so its difference from the gap at rest is noisy. A gap is at Γ. It passes over one filled level for every 20 anions, and up to as many empty ones that are spread over fewer than ten atoms. The optical permittivity is from r²SCAN in VASP.", "check_against_measurements": {"summary": "Barriers for holes were compared with 18 photoemission values from three groups, mostly of simple oxides on GaN. A change of insulator within one group's values was 0.63 eV off, against 1.03 eV for predicting no change, but among the metal oxides alone it was hardly better than predicting no change. Barriers for electrons failed the same check (1.6 eV off, no better than no change), and oxynitrides, the interface's own dipole and the other properties are unchecked.", "properties": {"barrier for holes": {"bar": "missed, with an error in a change of 0.63 eV, where 0.5 was allowed and predicting no change gives 1.03", "least_change_taken_as_resolved": "0.65 eV"}}, "failed": {"barrier for electrons": "an error in a change of 1.63 eV, against a bar of 0.50 and 1.60 for predicting no change"}}, "known_limit": "Against 12 measured cases on GaN and SiC, ten of this method's conduction edges were within about 0.8 eV, as often high as low. MgO's was about 3 eV too low, and that of an oxide of Al and Ti 1.5 eV too high. So a change in the barrier for electrons between insulators was no better than predicting none.", "caveats": ["By our own rule, a cell is partly crystallised if its cations' strongest Bragg peak is over half a perfect crystal's. Glassy ones have 0.15 to 0.4 of it, and some lie between.", "The hybrid's gaps of these glasses can miss those of real films by about 2 eV either way. Silica's is 9.9 eV against a measured 8.9 (Afanas'ev and Stesmans, 2000), and MgO's barriers on GaN are 2.3 eV for holes and 0.1 for electrons, against a measured 1.2 and 2.8 (Supardan and colleagues, 2019)."], "quench_ps": 14.4, "partly_crystallised": false, "gap_ev": {"r2scan": 3.008, "hse06": 3.93, "dielectric_dependent_pbe0": 4.156, "dielectric_dependent_pbe0_with_vibrations": 3.921}, "cations": {"Hf": {"anions_around": 6.2, "median_bond_angstrom": 2.127}, "Sc": {"anions_around": 5.756, "median_bond_angstrom": 2.143}}, "largest_force_left_ev_angstrom": 0.052, "structure_from_learned_potential": {"lattice_angstrom": [[11.102, 0.0, 0.0], [0.0, 11.102, 0.0], [0.0, 0.0, 11.102]], "sites_fractional": [["Sc", 0.6777, 0.5704, 0.6257], ["O", 0.0485, 0.6751, 0.5068], ["N", 0.8554, 0.3923, 0.7766], ["Sc", 0.8014, 0.5354, 0.8882], ["Sc", 0.1411, 0.9589, 0.7899], ["Sc", 0.3411, 0.5829, 0.1667], ["O", 0.7142, 0.4222, 0.0131], ["Sc", 0.2155, 0.4544, 0.8826], ["Sc", 0.4581, 0.4321, 0.4063], ["O", 0.5645, 0.8253, 0.3799], ["Hf", 0.9551, 0.277, 0.2691], ["N", 0.9187, 0.6312, 0.988], ["Sc", 0.2525, 0.7253, 0.8968], ["Sc", 0.9097, 0.0111, 0.0453], ["Sc", 0.2009, 0.7151, 0.3959], ["Sc", 0.6958, 0.8007, 0.7906], ["Sc", 0.5136, 0.7119, 0.9878], ["Sc", 0.4238, 0.0072, 0.7793], ["Sc", 0.6962, 0.2844, 0.7641], ["O", 0.3586, 0.0926, 0.386], ["O", 0.3639, 0.3209, 0.5168], ["N", 0.048, 0.4395, 0.2635], ["O", 0.5373, 0.2773, 0.0807], ["Sc", 0.9461, 0.2609, 0.8784], ["O", 0.8726, 0.3543, 0.4235], ["O", 0.7513, 0.0708, 0.1207], ["Hf", 0.5297, 0.4238, 0.9698], ["N", 0.806, 0.6042, 0.5016], ["O", 0.0102, 0.067, 0.8854], ["N", 0.1124, 0.834, 0.9421], ["N", 0.2767, 0.0856, 0.8789], ["O", 0.8097, 0.8544, 0.4451], ["O", 0.5919, 0.4355, 0.7899], ["O", 0.055, 0.4293, 0.5423], ["Sc", 0.0271, 0.5778, 0.1325], ["O", 0.759, 0.3158, 0.2352], ["Sc", 0.928, 0.9427, 0.3301], ["N", 0.197, 0.5158, 0.0553], ["O", 0.5219, 0.8457, 0.8401], ["Sc", 0.4601, 0.6806, 0.4503], ["O", 0.5053, 0.5218, 0.5697], ["Sc", 0.2502, 0.2165, 0.7436], ["N", 0.5991, 0.7411, 0.6184], ["Sc", 0.9476, 0.5246, 0.4072], ["Sc", 0.9003, 0.7538, 0.579], ["Sc", 0.7567, 0.2447, 0.0659], ["N", 0.1063, 0.9581, 0.4103], ["Sc", 0.2828, 0.9629, 0.5179], ["N", 0.114, 0.2179, 0.3605], ["Hf", 0.6331, 0.9171, 0.5285], ["O", 0.5832, 0.5643, 0.3457], ["O", 0.0805, 0.0166, 0.1391], ["Hf", 0.2017, 0.0753, 0.2747], ["O", 0.5491, 0.278, 0.3706], ["O", 0.9834, 0.8741, 0.7154], ["Sc", 0.6786, 0.4866, 0.1984], ["N", 0.2714, 0.5565, 0.467], ["O", 0.1157, 0.7054, 0.23], ["O", 0.3278, 0.7845, 0.5322], ["O", 0.6334, 0.0833, 0.4646], ["N", 0.3379, 0.3971, 0.266], ["N", 0.7816, 0.1671, 0.8804], ["Sc", 0.471, 0.1655, 0.5185], ["N", 0.6032, 0.8219, 0.1068], ["N", 0.9562, 0.2358, 0.0785], ["O", 0.1306, 0.2916, 0.8816], ["O", 0.2489, 0.4123, 0.7049], ["O", 0.9416, 0.1679, 0.6547], ["Sc", 0.4283, 0.4037, 0.6865], ["Sc", 0.0514, 0.1105, 0.5086], ["Sc", 0.158, 0.5559, 0.616], ["Sc", 0.4309, 0.7465, 0.7031], ["N", 0.1961, 0.0761, 0.6335], ["O", 0.8926, 0.871, 0.1672], ["Sc", 0.141, 0.1385, 0.0027], ["Sc", 0.164, 0.8429, 0.1215], ["O", 0.8856, 0.1157, 0.3684], ["Sc", 0.2048, 0.3804, 0.4229], ["O", 0.3937, 0.6174, 0.8256], ["Sc", 0.7266, 0.2305, 0.41], ["O", 0.1314, 0.6161, 0.7962], ["O", 0.4645, 0.9814, 0.5971], ["O", 0.7125, 0.2918, 0.5865], ["Sc", 0.721, 0.6952, 0.3649], ["Sc", 0.46, 0.8664, 0.2231], ["O", 0.3702, 0.7091, 0.2969], ["Sc", 0.4411, 0.2162, 0.235], ["O", 0.3381, 0.7524, 0.0567], ["N", 0.8094, 0.6128, 0.2269], ["Sc", 0.863, 0.0328, 0.7691], ["O", 0.492, 0.0463, 0.1421], ["O", 0.7358, 0.9431, 0.6775], ["O", 0.5339, 0.0786, 0.9], ["O", 0.829, 0.6747, 0.739], ["Sc", 0.1954, 0.3594, 0.1601], ["O", 0.6758, 0.6656, 0.9206], ["O", 0.376, 0.3469, 0.9015], ["O", 0.4414, 0.2095, 0.7014], ["Sc", 0.7908, 0.7412, 0.0808], ["Sc", 0.405, 0.1699, 0.9883], ["Hf", 0.6264, 0.9859, 0.028], ["N", 0.5062, 0.552, 0.0892], ["N", 0.2738, 0.186, 0.1298], ["O", 0.2862, 0.919, 0.2289], ["Sc", 0.9003, 0.3391, 0.6056], ["O", 0.7927, 0.9028, 0.9289], ["O", 0.296, 0.8557, 0.7659], ["Sc", 0.9897, 0.7312, 0.851]]}, "structure_after_r2scan": {"lattice_angstrom": [[11.068, 0.111, -0.07], [0.111, 11.055, 0.44], [-0.07, 0.44, 11.089]], "sites_fractional": [["Sc", 0.6776, 0.5609, 0.6347], ["O", 0.0445, 0.6811, 0.4891], ["N", 0.8443, 0.3965, 0.7709], ["Sc", 0.8041, 0.536, 0.8922], ["Sc", 0.1417, 0.9585, 0.7996], ["Sc", 0.3423, 0.5838, 0.1729], ["O", 0.706, 0.4252, 0.0115], ["Sc", 0.2155, 0.4518, 0.8722], ["Sc", 0.4581, 0.4318, 0.4017], ["O", 0.5595, 0.8236, 0.3867], ["Hf", 0.9528, 0.2834, 0.2654], ["N", 0.9205, 0.6293, 0.9859], ["Sc", 0.2533, 0.7081, 0.9097], ["Sc", 0.9094, 0.0149, 0.044], ["Sc", 0.2026, 0.7338, 0.3833], ["Sc", 0.6973, 0.7985, 0.7919], ["Sc", 0.5194, 0.7191, 0.9981], ["Sc", 0.4236, 0.0085, 0.7836], ["Sc", 0.6928, 0.2814, 0.7654], ["O", 0.3558, 0.0914, 0.3879], ["O", 0.3611, 0.3192, 0.5148], ["N", 0.0523, 0.4432, 0.2566], ["O", 0.532, 0.2806, 0.0764], ["Sc", 0.9414, 0.2607, 0.8749], ["O", 0.8707, 0.3589, 0.4157], ["O", 0.754, 0.0672, 0.1303], ["Hf", 0.5211, 0.4403, 0.963], ["N", 0.8048, 0.5988, 0.5053], ["O", 0.0117, 0.0672, 0.8886], ["N", 0.1128, 0.8197, 0.9454], ["N", 0.2747, 0.0842, 0.8832], ["O", 0.8034, 0.8534, 0.4424], ["O", 0.5877, 0.4331, 0.7847], ["O", 0.0559, 0.4298, 0.5364], ["Sc", 0.0427, 0.588, 0.1221], ["O", 0.7559, 0.3123, 0.2334], ["Sc", 0.9246, 0.9462, 0.3298], ["N", 0.2077, 0.5256, 0.0411], ["O", 0.5255, 0.8477, 0.8423], ["Sc", 0.4536, 0.6734, 0.4626], ["O", 0.5076, 0.515, 0.5654], ["Sc", 0.2417, 0.216, 0.7365], ["N", 0.5992, 0.7356, 0.6312], ["Sc", 0.9394, 0.533, 0.389], ["Sc", 0.897, 0.7436, 0.5721], ["Sc", 0.7543, 0.2466, 0.0678], ["N", 0.102, 0.9557, 0.4181], ["Sc", 0.2782, 0.9563, 0.5321], ["N", 0.1141, 0.2169, 0.3559], ["Hf", 0.6314, 0.9113, 0.5289], ["O", 0.5882, 0.5602, 0.344], ["O", 0.0849, 0.017, 0.1379], ["Hf", 0.2006, 0.0727, 0.2791], ["O", 0.5463, 0.2791, 0.3675], ["O", 0.9841, 0.8838, 0.7195], ["Sc", 0.6755, 0.4887, 0.1973], ["N", 0.2699, 0.5583, 0.4557], ["O", 0.1301, 0.7065, 0.22], ["O", 0.3253, 0.775, 0.542], ["O", 0.6302, 0.0834, 0.4675], ["N", 0.3364, 0.397, 0.2626], ["N", 0.7826, 0.1614, 0.8888], ["Sc", 0.4658, 0.1599, 0.5177], ["N", 0.6123, 0.8186, 0.1182], ["N", 0.9526, 0.2421, 0.0756], ["O", 0.1259, 0.2948, 0.8721], ["O", 0.2532, 0.4172, 0.6979], ["O", 0.9376, 0.1739, 0.6535], ["Sc", 0.4293, 0.3908, 0.6819], ["Sc", 0.0445, 0.1101, 0.5075], ["Sc", 0.1579, 0.5596, 0.601], ["Sc", 0.4325, 0.7508, 0.7143], ["N", 0.1935, 0.0779, 0.6344], ["O", 0.8994, 0.868, 0.1706], ["Sc", 0.1426, 0.1439, 0.0015], ["Sc", 0.1768, 0.8505, 0.1144], ["O", 0.8857, 0.1178, 0.3739], ["Sc", 0.1991, 0.3855, 0.4155], ["O", 0.409, 0.6142, 0.848], ["Sc", 0.7263, 0.2318, 0.4138], ["O", 0.1372, 0.618, 0.7849], ["O", 0.4613, 0.9737, 0.6016], ["O", 0.7076, 0.2952, 0.5857], ["Sc", 0.7131, 0.6948, 0.3579], ["Sc", 0.4608, 0.8635, 0.2281], ["O", 0.3804, 0.7029, 0.2984], ["Sc", 0.4415, 0.2179, 0.2334], ["O", 0.3437, 0.7637, 0.0591], ["N", 0.8146, 0.6102, 0.2345], ["Sc", 0.8646, 0.0301, 0.7671], ["O", 0.4912, 0.0433, 0.141], ["O", 0.7366, 0.9442, 0.6757], ["O", 0.5344, 0.0798, 0.9012], ["O", 0.8325, 0.6735, 0.7414], ["Sc", 0.1973, 0.3605, 0.1564], ["O", 0.6783, 0.664, 0.9299], ["O", 0.3774, 0.3474, 0.894], ["O", 0.4369, 0.1987, 0.7016], ["Sc", 0.7996, 0.7441, 0.0807], ["Sc", 0.4086, 0.1705, 0.9877], ["Hf", 0.6332, 0.9879, 0.0332], ["N", 0.5074, 0.551, 0.0969], ["N", 0.2741, 0.1882, 0.1292], ["O", 0.2812, 0.9067, 0.2542], ["Sc", 0.8944, 0.3504, 0.6], ["O", 0.7927, 0.9029, 0.9347], ["O", 0.295, 0.8555, 0.771], ["Sc", 0.9952, 0.7277, 0.8423]]}, "run_times": ["r²SCAN and HSE06 on the channel's crystal in our DFT code (4 atoms): 11 s on 16 vCPUs (Intel Xeon).", "melt, quench and vibrations of the glass with PET-MAD, 6 runs (108 atoms): 833 to 1,742 s each on 4 vCPUs (AMD EPYC, Intel Xeon).", "r²SCAN relaxation of the glass in our DFT code, 6 runs (108 atoms): 152 to 447 s each on 16 vCPUs (Intel Xeon).", "levels of the glass in our DFT code, once with HSE06 and twice with dielectric-dependent PBE0, 6 runs (108 atoms): 339 to 710 s each on 16 vCPUs (Intel Xeon).", "melt and quench of the insulator on the channel with PET-MAD, 10 runs (291 atoms): 567 to 2,754 s each on 16 vCPUs (AMD EPYC, Intel Xeon).", "r²SCAN relaxation of the stack in our DFT code, 10 runs (381 atoms): 418 to 857 s each on 16 vCPUs (Intel Xeon)."]}